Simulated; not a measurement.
{"formula": "KBiCu2Cl6", "space_group": "R-3", "property": "refractive index and optical absorption", "method": {"name": "r²SCAN with spin–orbit coupling, by independent particles, with the shift that would give HSE06's gap without the coupling, and without excitons, local fields or phonons", "program": "dft", "known_error": "In our tests it missed 15 measured gaps of compounds of Tl, Pb or Bi by 0.4 eV on average, mostly too low, and eight refractive indices were 4% too high."}, "notes": ["Each transition is smeared by 0.1 eV, which limits how well an onset is placed.", "The remaining notes are on the crystal's structure and ground state.", "r²SCAN binds monovalent Cu in halides too weakly against divalent Cu and the metal, by 0.3 to 0.5 eV for each Cu atom in our tests against measurement. So it makes the real CuCl, CuBr and CuI unstable, and halides with less Cu too stable.", "r²SCAN+rVV10 puts Cu's and Ag's filled d levels too high, so such a compound's gap is typically 1 to 2 eV too narrow, and can close.", "With spin–orbit coupling a gap in r²SCAN+rVV10 is usually too narrow, so it needn't be nearer the real one than the gap without."], "structure": {"cell": {"a": 6.959, "c": 19.63}, "sites": [["K", "3a", 0, 0, 0], ["Bi", "3b", 0, 0, 0.5], ["Cu", "6c", 0, 0, 0.24], ["Cl", "18f", 0.0038, 0.3621, 0.9118]], "relaxed_in": "r²SCAN+rVV10", "starting_structure": "a calculated one from the Alexandria database"}, "values": {"refractive_index_at_long_wavelengths": 1.98, "electronic_permittivity": 3.93, "refractive_index_at_589_nm": 2.16, "refractive_index_at_589_nm_by_polarisation": {"across c": 2.27, "along c": 1.94}, "birefringence_at_long_wavelengths": 0.215, "birefringence_at_589_nm": 0.329, "abbe_number": null, "onset_of_direct_absorption_at_1_per_μm_eV": 2.72, "onset_above_band_gap_eV": 0.07, "onset_of_direct_absorption_at_10_per_μm_eV": 2.79, "direct_absorption_at_589_nm_per_μm": 0, "efficiency_of_an_ideal_solar_cell_0.5_μm_thick_by_direct_absorption_percent": 8.2}, "ground_state": {"method": "r²SCAN+rVV10", "program": "dft", "energy_above_hull_meV_per_atom": 62, "magnetic_order": "none"}, "notes_on_the_results": {"notes": ["Every transition is moved up by 1.24 eV, which without the coupling would make the least direct gap 3.53 eV, as in HSE06. The coupling narrows r²SCAN's least direct gap by 0.81 eV, to 1.48 eV, which the shift makes 2.72 eV. It narrows r²SCAN's band gap by 0.79 eV, and the same change turns the 3.43 eV in HSE06 into 2.64 eV.", "The polarisations' onsets lie close together: their spread, from where one reaches 1 per μm to where all do, is 0.01 eV.", "Up to 10 eV, the mean ε₂, smoothed by 0.1 eV, has 5 peaks, of which the lowest in energy and the most prominent are 5.5 at 3.0 eV, 2.8 at 5.3 eV, 3.6 at 7.1 eV and 4.0 at 8.4 eV.", "The mean index rises by 0.3055 from 656 to 486 nm, for an Abbe number of 3.8, which doesn't count, since the crystal absorbs at or near those wavelengths.", "Sunlight (AM1.5G) offers 4.6 mA/cm² above the band gap of 2.64 eV, of which a film 500 nm thick on a mirror, with no reflection at its front, absorbs 3.8 by direct transitions. With only the radiative loss of a perfect absorber with that gap, a film's efficiency would be 8.2%.", "Without the coupling, by the same functional and shift, absorption would reach 1 per μm at 3.53 eV, which is 0.10 eV above its band gap of 3.43 eV; the spread between polarisations would be 0.19 eV; the index at 589 nm would be 1.99; the Abbe number would be 13.9; a film's efficiency would be 1.1%."]}, "run_times": {"this_property": ["r²SCAN single point, 2 runs (10 atoms): 14 s (50 k-points) and 22 s (162 k-points) on 4 vCPUs (Intel Xeon).", "r²SCAN single point with band energies, 2 runs (10 atoms, 50 k-points): 16 s (bands at 18 k-points) and 2.2 min (bands at 41 k-points) on 4 vCPUs (Intel Xeon).", "HSE06 single point with band energies (10 atoms, 50 k-points, bands at 4 k-points): 38 s on 16 vCPUs (Intel Xeon).", "r²SCAN+SOC single point with band energies (10 atoms, 50 k-points, with a search for the band edges over many further k-points): 15 s on 16 vCPUs (Intel Xeon).", "r²SCAN+SOC single point with independent-particle optics (10 atoms, 81 k-points, 2,187-point k-mesh for the optics, 204 bands): 17 min on 16 vCPUs (Intel Xeon).", "r²SCAN single point with independent-particle optics (10 atoms, 81 k-points, 2,187-point k-mesh for the optics, 102 bands): 66 s on 16 vCPUs (Intel Xeon).", "r²SCAN single point with independent-particle optics (10 atoms, 4×4×4 k-mesh, 102 bands, k·p interpolation between the k-points): 57 s on 4 vCPUs (Intel Xeon).", "Together these used 5.3 vCPU-hours."]}}